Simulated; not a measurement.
{"conductor": "Ru (hcp)", "boundary": "(10-11)[1-210] symmetric tilt boundary", "disorientation_deg": 58, "guest": "F", "series": ["The resistance that guests add to the (10-11)[1-210] symmetric tilt boundary of Ru (hcp)", "The resistance that F adds to conductors' grain boundaries"], "method": "Landauer transmission at zero bias between two semi-infinite perfect crystals, from plane-wave PAW DFT in our DFT code, in r²SCAN, PBEsol and LAK (the meta-GGA of Lebeda, Aschebrock and Kümmel), all on one structure. The junction's potential comes from a slab of 46 atoms, with about 15 Å or more of each crystal, k-points that span 38 Å or more, a Gaussian smearing of 0.1 eV and no search for lower electronic states. The program then solved that slab again with Fermi–Dirac occupations at 300 K, on k-points that it chose for an error of 1% in the resistance (392 inequivalent ones in r²SCAN, where the table of runs counts the first run's). Each crystal's potential comes from a bulk run of its own. The plane waves fade out smoothly around 570 eV in r²SCAN, 510 eV in PBEsol and 570 eV in LAK. The conductance per area, G, is averaged over the electrons' energies at 300 K, with the atoms at rest, and is summed over 1,340 inequivalent k-points in r²SCAN, which the program refined. With G₁ and G₂ the perfect crystals' ballistic conductances, the specific resistance is 1/G − (1/G₁ + 1/G₂)/2, a formula that takes the arriving electrons' directions to be randomised. 1 fΩ m² is 10⁻¹⁵ Ω m². Those sizes and methods are of the cell with 7.6 guests per nm². The clean boundary has the same cutoffs, in its own repeat.", "structure_found_by": "The clean boundary is flat, ordered and at 0 K. 1,969 trials on interatomic potentials, ranked by the learned potential PET-MAD, proposed its forms. r²SCAN relaxed the best in a periodic bicrystal, whose boundaries are about 14 Å apart, and this is the lowest that ended soundly, or the simplest that ties with it. It was then set between two perfect crystals at r²SCAN's lattice, which were held at the offset of that bicrystal's grains, and r²SCAN relaxed the 19 Å between them again, in a slab with about 7 Å or more of each. At 1.52 guests per nm², a learned potential proposed the guest's sites, r²SCAN relaxed 6 of them, and the lowest sound one was taken. Each denser cell starts from that site in a smaller repeat, with no new search, so it needn't be the lowest form at its coverage, and whether it would form wasn't calculated. Every cell was relaxed as a bicrystal with guests at one of its two boundaries, whose grains could part and slide, and then between perfect crystals as the clean one was. The guests are an ordered array, and not a random one. The dilute guest had no moment over 0.1 μB, so no cell has spin.", "tests": "On 15 ordered grain boundaries in 11 conductors, 25 Å of each crystal in the slab changed the resistance by at most 0.5%. Relaxing a region about 10 Å thicker around each of those boundaries changed its resistance by at most 2%. As a second code, SIESTA with TBtrans repeated 200 of our smaller ordered boundaries in PBEsol, on the same structures and by the same formula. Of those, 95 had a guest, and 183 were drawn at random. It gave no result on 2 more. Our DFT code's whole resistance differed from SIESTA's by a median 1.3%, and by at most 20%. In seven null tests, in which the guest was the host's own atom in a shaken supercell, the resistance came within 1.5% of the clean boundary's, and our margin for a real change is twice that. Without the refined run, what the guests add in the main method moved by a median 0.2% of the clean boundary's resistance, and by at most 3%, in 51 cells of 19 cases. A null test at copper's coherent twin was then 3.6% off, so without that run the margin is 7% at a boundary that reflects under a tenth.", "lab_check": "We found no usable measurement of what a known amount of an impurity adds to a boundary's resistance. On elemental metals' clean boundaries this method missed its lab check, as in earlier studies, since real polycrystals resisted up to several times as much.", "the_dilute_site": {"about": "In r²SCAN, PBEsol and RPBE, on r²SCAN's structures, scaled to each method's lattice, at a fixed length and at 0 K. A negative energy favours the boundary over the guest's lowest site in the bulk. In 20 tests, twice the area moved such an energy by about 0.04 eV on average (3 to 6% of the mean size), and by 0.2 eV at most. The lab check above isn't of these energies.", "sort": "in place of Ru", "distance_from_the_boundary's_plane_A": 1.81, "segregation_energy_eV": {"r²SCAN": -0.73, "PBEsol": -0.73, "RPBE": -0.7}}, "by_coverage": [{"guests_per_nm2": 1.52, "guests'_spacing_along_their_rows_and_between_those_A": [8.3, 7.9], "doubts": ["Some of these results are doubtful; see the notes after them."], "results": {"r²SCAN": {"specific_resistance_fOhm_m2": 0.525, "conductance_per_fOhm_m2": 0.877, "perfect_crystal's_ballistic_conductance_per_fOhm_m2": 1.63, "percent_of_channels_reflected": 46.0, "program's_estimate_of_the_k_sum's_error_in_the_conductance_percent": 0.9}, "PBEsol": {"specific_resistance_fOhm_m2": 0.526, "conductance_per_fOhm_m2": 0.8739, "perfect_crystal's_ballistic_conductance_per_fOhm_m2": 1.62, "percent_of_channels_reflected": 46.0, "program's_estimate_of_the_k_sum's_error_in_the_conductance_percent": 0.9}, "LAK": {"specific_resistance_fOhm_m2": 0.531, "conductance_per_fOhm_m2": 0.8737, "perfect_crystal's_ballistic_conductance_per_fOhm_m2": 1.63, "percent_of_channels_reflected": 46.4, "program's_estimate_of_the_k_sum's_error_in_the_conductance_percent": 0.9}}, "clean_boundary's_specific_resistance_fOhm_m2": {"r²SCAN": 0.284, "PBEsol": 0.283, "LAK": 0.287}, "added_resistance_fOhm_m2": {"r²SCAN": 0.241, "PBEsol": 0.243, "LAK": 0.244}, "added_as_percent_of_the_clean": {"r²SCAN": 85, "PBEsol": 86, "LAK": 85}, "agreement": "All 3 methods with a value have it raise the resistance, by 85% to 86%.", "in_r²SCAN": {"guest's_neighbours_within_1.25_times_its_shortest_bonds_A": {"Ru": [2.15, 2.31, 2.52, 2.59, 2.71, 2.75]}, "widening_over_the_clean_boundary_A": 0.0, "grains'_slide_from_the_start_A": 0.03, "largest_change_in_a_distance_under_3.5_A_from_the_start_A": 0.01, "guest's_Bader_charge_e": -0.71}, "notes_on_the_results": {"doubts": ["In r²SCAN and LAK this cell or the clean one lacks the second, refined self-consistent run, so their difference is less sure."]}}, {"guests_per_nm2": 2.53, "guests'_spacing_along_their_rows_and_between_those_A": [6.3, 6.2], "results": {"r²SCAN": {"specific_resistance_fOhm_m2": 0.646, "conductance_per_fOhm_m2": 0.7929, "perfect_crystal's_ballistic_conductance_per_fOhm_m2": 1.63, "percent_of_channels_reflected": 51.2, "program's_estimate_of_the_k_sum's_error_in_the_conductance_percent": 0.7}, "PBEsol": {"specific_resistance_fOhm_m2": 0.647, "conductance_per_fOhm_m2": 0.7903, "perfect_crystal's_ballistic_conductance_per_fOhm_m2": 1.62, "percent_of_channels_reflected": 51.1, "program's_estimate_of_the_k_sum's_error_in_the_conductance_percent": 0.8}, "LAK": {"specific_resistance_fOhm_m2": 0.653, "conductance_per_fOhm_m2": 0.7893, "perfect_crystal's_ballistic_conductance_per_fOhm_m2": 1.63, "percent_of_channels_reflected": 51.6, "program's_estimate_of_the_k_sum's_error_in_the_conductance_percent": 0.7}}, "clean_boundary's_specific_resistance_fOhm_m2": {"r²SCAN": 0.284, "PBEsol": 0.283, "LAK": 0.287}, "added_resistance_fOhm_m2": {"r²SCAN": 0.362, "PBEsol": 0.364, "LAK": 0.366}, "added_as_percent_of_the_clean": {"r²SCAN": 128, "PBEsol": 128, "LAK": 128}, "agreement": "All 3 methods with a value have it raise the resistance, by 128%.", "in_r²SCAN": {"guest's_neighbours_within_1.25_times_its_shortest_bonds_A": {"Ru": [2.15, 2.22, 2.69, 2.69]}, "widening_over_the_clean_boundary_A": -0.01, "grains'_slide_from_the_start_A": 0.12, "largest_change_in_a_distance_under_3.5_A_from_the_start_A": 0.32, "guest's_Bader_charge_e": -0.71}}, {"guests_per_nm2": 7.6, "guests'_spacing_along_their_rows_and_between_those_A": [2.7, 4.9], "doubts": ["Some of these results are doubtful; see the notes after them."], "results": {"r²SCAN": {"specific_resistance_fOhm_m2": 0.744, "conductance_per_fOhm_m2": 0.7352, "perfect_crystal's_ballistic_conductance_per_fOhm_m2": 1.62, "percent_of_channels_reflected": 54.7, "program's_estimate_of_the_k_sum's_error_in_the_conductance_percent": 0.7}, "PBEsol": {"specific_resistance_fOhm_m2": 0.741, "conductance_per_fOhm_m2": 0.7356, "perfect_crystal's_ballistic_conductance_per_fOhm_m2": 1.62, "percent_of_channels_reflected": 54.5, "program's_estimate_of_the_k_sum's_error_in_the_conductance_percent": 0.7}, "LAK": {"specific_resistance_fOhm_m2": 0.748, "conductance_per_fOhm_m2": 0.7338, "perfect_crystal's_ballistic_conductance_per_fOhm_m2": 1.63, "percent_of_channels_reflected": 54.9, "program's_estimate_of_the_k_sum's_error_in_the_conductance_percent": 0.7}}, "clean_boundary's_specific_resistance_fOhm_m2": {"r²SCAN": 0.284, "PBEsol": 0.283, "LAK": 0.287}, "added_resistance_fOhm_m2": {"r²SCAN": 0.461, "PBEsol": 0.457, "LAK": 0.461}, "added_as_percent_of_the_clean": {"r²SCAN": 162, "PBEsol": 161, "LAK": 161}, "agreement": "All 3 methods with a value have it raise the resistance, by 161% to 162%.", "in_r²SCAN": {"guest's_neighbours_within_1.25_times_its_shortest_bonds_A": {"Ru": [2.16, 2.35, 2.35, 2.49], "F": [2.7, 2.7]}, "widening_over_the_clean_boundary_A": -0.1, "grains'_slide_from_the_start_A": 0.98, "largest_change_in_a_distance_under_3.5_A_from_the_start_A": 1.3, "guest's_Bader_charge_e": -0.7}, "notes_on_the_results": {"doubts": ["From its start at the searched site the grains slid by 1.0 Å, and neighbours' distances changed by up to 1.3 Å. So the boundary has changed its form, and the added resistance includes that."]}}], "the_boundary": {"about": "In r²SCAN, for the clean boundary in the periodic bicrystal. A bond joins atoms within 3.24 Å. An atom is disturbed if its neighbours lie, as a root mean square, over a tenth of the shortest bond from their places in either grain.", "lattice_constants_A": [2.704, 2.704, 4.262], "energy_J_m2": 0.591, "excess_volume_A3_per_A2": 0.06, "repeat's_area_A2": 13.2, "the_boundary's_plane_is": "a mirror", "disturbed_atoms_per_nm2": 15.2, "net_bonds_missing_per_nm2": 0.0, "shortest_distances_A": {"bicrystal": {"Ru–Ru": 2.53}, "bulk": {"Ru–Ru": 2.64}}}, "structure_at_7.6_guests_per_nm2": {"guest's_place_among_the_atoms_between_counted_from_0": 6, "repeat_in_the_plane_A": [[2.7041, 0.0, 0.0], [-1.352, 4.8633, 0.0]], "lower_crystal": {"fills_the_heights_below_A": 5.2, "vectors_A": [[-2.7041, 0.0, 0.0], [-1.3521, -4.8633, 0.0], [1.352, 1.1277, 2.0524]], "atoms_A": [["Ru", 2.016, 0.882, 6.397], ["Ru", 3.368, -0.61, 8.108]]}, "atoms_between_A": [["Ru", 0.664, 3.124, 6.045], ["Ru", 2.016, 0.891, 6.393], ["Ru", -0.688, 4.288, 8.147], ["Ru", 0.664, 2.029, 8.442], ["Ru", 2.017, 0.476, 10.118], ["Ru", -0.688, 3.103, 10.464], ["F", 0.664, 0.79, 12.015], ["Ru", 0.664, 2.848, 12.663], ["Ru", -0.688, 4.419, 14.174], ["Ru", 2.016, 1.79, 14.615], ["Ru", 0.664, 3.32, 16.252], ["Ru", 0.664, 0.667, 16.63], ["Ru", 2.016, 2.171, 18.327], ["Ru", 0.664, 4.41, 18.67], ["Ru", 0.664, 1.044, 20.379], ["Ru", -0.688, 3.289, 20.721], ["Ru", 0.664, 4.777, 22.428], ["Ru", 0.664, 2.156, 22.774]], "upper_crystal": {"fills_the_heights_above_A": 23.626, "vectors_A": [[2.7041, 0.0, 0.0], [1.3521, 4.8633, 0.0], [-1.352, -1.1277, 2.0524]], "atoms_A": [["Ru", -0.688, 3.281, 20.719], ["Ru", -2.04, 4.773, 22.429]]}}, "run_times": ["r²SCAN relaxation between two leads, in our DFT code, 2 runs (30 atoms): 27 to 77 s each on 16 vCPUs (AMD EPYC).", "r²SCAN relaxation of a bicrystal and its third vector, in our DFT code, 4 runs (84 to 140 atoms): 12 to 25 s each on one H200.", "r²SCAN relaxation between two leads, in our DFT code, 2 runs (90 to 150 atoms): 17 to 39 s each on one H200.", "transmission in our DFT code, with no result as it passed its time limit, 2 runs: 7,204 s each on one H200.", "r²SCAN transmission in our DFT code, in which at least one calculation stopped for want of memory (230 atoms): 829 s on 32 vCPUs (AMD EPYC).", "r²SCAN transmission in our DFT code, 3 runs (46 to 230 atoms): 77 to 5,209 s each on one H200.", "PBEsol transmission in our DFT code, 4 runs (46 to 230 atoms): 58 to 6,003 s each on one H200.", "LAK transmission in our DFT code, in which at least one calculation stopped for want of memory (230 atoms): 837 s on 32 vCPUs (AMD EPYC).", "LAK transmission in our DFT code, 3 runs (46 to 230 atoms): 124 to 4,703 s each on one H200.", "LAK transmission in our DFT code (46 atoms): 980 s on 32 vCPUs (AMD EPYC).", "r²SCAN relaxation of a bicrystal and its third vector, in our DFT code, 2 runs (28 atoms): 22 to 169 s each on 16 vCPUs (AMD EPYC).", "r²SCAN transmission in our DFT code (46 atoms): 4,403 s on 32 vCPUs (Intel Xeon)."]}